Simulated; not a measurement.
{"formula": "AgNpO2(SeO3)", "space_group": "P2_1/c", "property": "relaxed structure and formation energy", "method": {"name": "r²SCAN", "program": "dft", "known_error": "On compounds of Pa to Cm in our tests, with or without rVV10, it missed over 50 measured formation enthalpies by 0.07 to 0.08 eV per atom and 147 volumes by 2.2% on average."}, "notes": ["The values with spin–orbit coupling rest on a further run, with no atom moved and the spins started along c. All the others leave it out. With Pa to Cm we haven't tested the coupling's effect on the formation energy against measurement, and it can differ much between functionals and between programs.", "The hull is built from a list of measured and predicted phases of these elements, in the same method. Most of those were relaxed by a learned potential and then loosely by DFT, which in a few left the potential's cell as it was.", "In our tests the cohesive energies of 22 transition metals missed by 0.4 eV per atom on average, and a compound carries its elements' errors in proportion.", "In our tests the cohesive energies of Th to Cm missed by up to 1 eV per atom.", "A label such as O1 counts that element's sites, in the structure's order.", "The formation energy is relative to fcc Ag, α-Np, trigonal Se and O₂ molecules.", "A real form can lie above another if it is made at high pressure or temperature. DFT can also misrank two forms, as r²SCAN puts rutile above anatase, and hcp Co above bcc.", "A partly filled 5f shell has several states in r²SCAN, and a calculation can end in one that is up to 0.1 eV per atom above the lowest, with another gap and another ranking of the magnetic orders.", "The moments on neptunium are the spins alone, without the orbital moment, which opposes the spin and is usually as large or larger. The real moments on neptunium, and their order, may be quite different, or they may vanish.", "Neptunium has no stable isotope, so this crystal is radioactive.", "r²SCAN can choose the wrong magnetic order, or give one to a crystal that really has none."], "caution": "Some of these results are doubtful; see the notes after them.", "structure": {"cell": {"a": 4.312, "b": 9.626, "c": 11.883, "beta": 105.08}, "sites": [["Ag", "4e", 0.1075, 0.1067, 0.4092], ["Np", "4e", 0.4933, 0.1592, 0.7417], ["Se", "4e", 0.172, 0.5844, 0.3898], ["O", "4e", 0.0177, 0.0424, 0.7896], ["O", "4e", 0.0357, 0.7312, 0.3124], ["O", "4e", 0.3851, 0.0653, 0.6005], ["O", "4e", 0.4007, 0.7524, 0.6171], ["O", "4e", 0.4613, 0.0862, 0.1389]], "relaxed_in": "r²SCAN", "before_relaxation": {"source": "a measured one from the Crystallography Open Database", "space_group": "P2_1/c", "cell": {"a": 4.301, "b": 9.5, "c": 11.942, "beta": 105.14}, "sites": [["Ag", "4e", 0.1175, 0.1092, 0.4146], ["Np", "4e", 0.4948, 0.1562, 0.7444], ["Se", "4e", 0.1693, 0.5885, 0.3884], ["O", "4e", 0.0211, 0.042, 0.7947], ["O", "4e", 0.0343, 0.7307, 0.3093], ["O", "4e", 0.3874, 0.0661, 0.6035], ["O", "4e", 0.4031, 0.7449, 0.6155], ["O", "4e", 0.4628, 0.0896, 0.1399]]}}, "values": {"formation_energy_eV_per_atom": -1.813, "energy_above_hull_meV_per_atom": 15, "cohesive_energy_eV_per_atom": 4.81, "band_gap_eV": 1.64, "gap_is_direct": true, "least_direct_gap_eV": 1.64, "density_g_per_cm3": 7.03, "volume_Å3_per_atom": 14.88, "magnetic_order": "antiferromagnetic", "kind_of_order_is_decided_in_this_method": false, "net_moment_μB_per_formula_unit": 0.0, "formation_energy_with_spin_orbit_eV_per_atom": -1.817, "band_gap_with_spin_orbit_eV": 1.62, "dimensions_of_bonding": 3, "is_polar": false, "nearest_neighbours_Å": {"Se–O": 1.7, "Np–O": 1.85, "Ag–O": 2.31}, "neighbours": {"Ag": "7 O at 2.31 to 2.81 Å", "Np": "8 O (2 at 1.85 to 1.86 and 6 at 2.44 to 2.74 Å, the nearest two 180° apart) [distorted NpO₈ hexagonal bipyramid]", "Se": "3 O (1 at 1.70 and 2 at 1.71 Å) [SeO₃ trigonal pyramid]", "O1 and O2": "1 Se at 1.71 Å, 2 Np at 2.44 to 2.53 Å and 1 Ag at 2.70 to 2.81 Å", "O3": "1 Np at 1.86 Å and 3 Ag (1 at 2.31, 1 at 2.67 and 1 at 2.77 Å)", "O4": "1 Np at 1.85 Å and 2 Ag at 2.53 and 2.60 Å", "O5": "1 Se at 1.70 Å and 2 Np at 2.73 and 2.74 Å"}, "shortest_distances_of_other_pairs_Å": {"Ag–Ag": 3.28, "Ag–Np": 3.65}, "lowest_mixture_of_other_formulas": [{"formula": "Ag2SeO3", "space_group": "P2_1/c", "share_of_atoms": 0.375, "formation_energy_eV_per_atom": -0.561, "structure_is_from": "the Materials Project"}, {"formula": "Np3O4(SeO3)3", "space_group": "Pbca", "share_of_atoms": 0.297, "formation_energy_eV_per_atom": -2.203, "structure_is_from": "the Materials Project"}, {"formula": "Np2O5", "space_group": "C2/c", "share_of_atoms": 0.219, "formation_energy_eV_per_atom": -3.315, "structure_is_from": "the Materials Project"}, {"formula": "NpO2(SeO3)", "space_group": "P2_1/m", "share_of_atoms": 0.109, "formation_energy_eV_per_atom": -2.054, "structure_is_from": "the Materials Project"}], "energy_above_that_mixture_meV_per_atom": 1}, "measured": ["Measured at 193 K: a = 4.301 Å, b = 9.500 Å, c = 11.942 Å and β = 105.14° (Albrecht-Schmitt et al., Inorganic Chemistry, 2003; COD 4313776). The relaxed volume is 1.1% larger. In the measured cell, the relaxed fractional coordinates put every atom within 0.08 Å of its measured place.", "Measured: volume 14.72 Å³/atom (193 K, diffraction)."], "notes_on_the_results": {"notes": ["DFT reaches this structure both by itself and after a learned potential has taken the relaxation's first steps. No distortion of lower symmetry was looked for, except any that an order of spins or orbitals brings, so the crystal may be unstable against one.", "Through its 7 O, Ag shares edges with 4 Ag, 4 Np and 1 Se, and a corner with 1 Np. Through its 8 O, Np shares edges with 4 Ag, 2 Np and 2 Se, and corners with 1 Ag, 2 Np and 2 Se. Through its 3 O, Se shares edges with 1 Ag and 2 Np, and corners with 2 Np.", "The crystal lies 15 meV per atom above another structure of this formula, a measured one (COD 4313777) in space group P-1. That structure has a formation energy of −1.828 eV per atom and 14.9 Å³ per atom, and is listed with 32 atoms in its primitive cell. On its own mesh of k-points, that structure's gap is 1.8 eV in r²SCAN (a full calculation may find another magnetic order, and a gap that differs by about 1 eV).", "The relaxed crystal is itself among the listed phases, one from the Materials Project, and the Materials Project or the COD lists a sample in its space group.", "The magnetic order is undecided, since the lowest states are too close to rank with confidence.", "The band gap is direct, at the zone-boundary point k = (0, 0, 0.5). The valence bands are as high at the zone-boundary point k = (0.5, 0, −0.5), to within 0.01 eV. r²SCAN puts the filled 5f levels of neptunium too high and the empty ones too low, so the real gap may be much wider than r²SCAN's, as it was by 1.5 to 2 eV in our tests of three dioxides. Here k is in the reciprocal axes of the conventional cell."]}, "run_times": {"relaxation_and_ground_state": ["The learned potential PET-OMat, first guess at the structure, which DFT may not use (32 atoms): 16 s on 4 vCPUs (AMD EPYC).", "r²SCAN single point, 37 runs (spin-polarised): from 22 s (32 atoms, 24 k-points, light settings) to 18 min (64 atoms, 12 k-points, light settings) on 16 vCPUs, summing to 2.8 h.", "r²SCAN single point (32 atoms, 20 k-points, light settings): 51 s on 4 vCPUs (Intel Xeon).", "r²SCAN single point, 2 runs (32 atoms, 84 k-points, spin-polarised): 8.5 to 16 min each on 32 vCPUs (Intel Xeon).", "r²SCAN relaxation, 6 runs (32 atoms, spin-polarised): from 2.1 min (16 k-points, 7 steps) to 5.5 min (20 k-points, 2 steps) on 16 vCPUs, summing to 25 min.", "r²SCAN single point with band energies, 3 runs (32 atoms, spin-polarised): from 2.5 min (12 k-points, bands at 10 k-points) to 4.0 min (84 k-points, bands at 63 k-points) on 16 vCPUs, summing to 9.4 min.", "r²SCAN+SOC single point with band energies (32 atoms, 12 k-points, bands at 10 k-points): 21 min on 16 vCPUs (Intel Xeon).", "Together these used 72 vCPU-hours."]}}